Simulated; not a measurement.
{"formula": "Mo", "space_group": "Im-3m", "property": "orbital make-up of the electronic states", "method": {"name": "r²SCAN, with Löwdin's projections of the states", "program": "our DFT code", "known_error": "In our tests on 61 crystals, our DFT code and VASP agreed within 0.05 eV on a centre and 1 point on a share nine times in ten, but another choice of orbitals often changes a share by 10 to 60% of itself, and typically moves a centre by 0.1 eV, or by 0.3 for an early metal's d and 0.7 for a metal's p."}, "notes": ["Our DFT code projects the states on free atoms' orbitals, made orthogonal by Löwdin's method, and our own script averages over energy, so counts and shares are approximate.", "A shell's centre is the mean energy of the middle 80% of its filled states, over all its element's atoms, and its marks are the means around their 10% and 90% points. Its count includes its share of the bonds, so a formally empty shell has one too.", "Energies are from the Fermi level, and states are counted down to −17 eV. A shell may have gaps between its marks, so its centre is a mean and needn't be a level. Weight in a distant band can pull a mark far out, and the centre too.", "Densities of states are of both spins, and are converged to about 5%, except beside narrow peaks and in dips. Those at the Fermi level are averaged over about 0.1 eV, so beside a steep edge they take in its tail.", "The rest of the states lies in shells that aren't named, such as most elements' outer s, or in no orbital, as between the atoms. Most metals' empty p shells aren't projected on, so their neighbours' counts and shares take in part of that weight."], "values": {"filled_shells": {"Mo 4d": {"electrons_per_atom": 5.1, "centre_eV": -2.99, "lower_mark_eV": -4.8, "upper_mark_eV": -1.1}}, "states_at_the_fermi_level_per_eV_per_atom": 0.55, "mean_states_per_eV_per_atom_in_ranges_from_the_fermi_level": {"−1.5 to 0 eV": 0.56, "−0.3 to 0 eV": 0.51, "0 to 0.3 eV": 0.65, "0 to 1.5 eV": 0.96}, "shares_at_the_fermi_level_percent": {"Mo 4d": 88, "the rest": 12}, "states_at_the_fermi_level_per_eV_per_atom_of_its_element": {"Mo 4d": 0.48}}, "structure": {"cell": {"a": 3.151}, "sites": [["Mo", "2a", 0, 0, 0]], "relaxed_in": "r²SCAN", "starting_structure": "a measured one from the Crystallography Open Database"}, "ground_state": {"method": "r²SCAN", "program": "our DFT code", "energy_above_hull_meV_per_atom": 0, "magnetic_order": "none"}, "notes_on_the_results": {"notes": ["Within 1.5 eV of the Fermi level the density of states, per eV and atom and averaged over about 0.1 eV, is highest (1.26) at +1.30 eV. Within 1.5 eV of the Fermi level it is lowest (0.47) at −0.60 eV."]}, "run_times": {"this_property": ["Our DFT code, r²SCAN single point with density of states (1 atom, 16×16×16 k-mesh, 29×29×29 k-mesh for the density of states): 5 s on 4 vCPUs (AMD EPYC)."]}}